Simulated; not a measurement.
{"formula": "HoPtGa", "space_group": "Pnma", "property": "plasma frequency and Fermi velocity", "method": {"name": "r²SCAN", "program": "Our DFT code and BoltzTraP2 26.3.1", "known_error": "In our tests on 28 metals, its plasma frequencies missed the measured ones by 13% in the median and were mostly too high, most of all in the magnets Fe and FeSn, at 1.7 and 2.6 times the measured."}, "notes": ["BoltzTraP2 interpolated the bands from 1078 irreducible k-points. The sums over the Fermi surface are at 300 K, without spin–orbit coupling. The plasma frequency is Drude's, unscreened. All electrons are taken to have one mean free path λ, which isn't calculated. Correlations that make electrons heavier are left out.", "The remaining notes are on the crystal's structure and ground state.", "Ho is calculated as trivalent, with its 4f electrons held in the core, so their moment and levels are left out. Its PAW file is pslibrary's, regenerated with an added f projector that was set by agreement with VASP.", "The ground state's values with spin–orbit coupling are our DFT code's without it, plus the changes that VASP finds in r²SCAN, since our DFT code can't add it with our PAW files that hold 4f electrons in the core."], "caution": "The crystal's structure or ground state is in some doubt; see the notes after the results.", "values": {"plasma_frequency_eV": 4.21, "rms_fermi_velocity_1e5_m_per_s": 5.2, "resistivity_times_mean_free_path_1e-16_ohm_m2": 15.2, "lowest_plasma_frequency_eV": 3.48, "highest_plasma_frequency_eV": 4.65, "resistivity_times_mean_free_path_along_best_axis_1e-16_ohm_m2": 12.1, "resistivity_times_mean_free_path_along_worst_axis_1e-16_ohm_m2": 22.9}, "structure": {"cell": {"a": 6.836, "b": 4.404, "c": 7.607}, "sites": [["Ho", "4c", 0.0133, 0.25, 0.2007], ["Pt", "4c", 0.2771, 0.25, 0.9044], ["Ga", "4c", 0.1759, 0.25, 0.577]], "relaxed_in": "r²SCAN", "starting_structure": "a calculated one from the Materials Project"}, "ground_state": {"method": "r²SCAN", "program": "our DFT code", "energy_above_hull_meV_per_atom": 0, "magnetic_order_without_4f_moments": "none"}, "notes_on_the_results": {"notes": ["The plasma frequency is 4.65 eV along a, 4.41 along b and 3.48 along c, with a root mean square of 4.21. On their own k-mesh, these sums have 0.48 states per eV and atom at the Fermi level.", "The resistivity times λ is 12.1 × 10⁻¹⁶ Ω m² along a, 14.2 along b and 22.9 along c, with a harmonic mean of 15.2.", "The remaining notes are on the crystal's structure and ground state.", "Learned potentials relaxed some other structures of this formula and put them higher, and DFT didn't calculate them, so one may still be lower."]}, "run_times": {"this_property": ["Our DFT code, r²SCAN single point with band energies, 7 runs (12 atoms, 192 k-points): from 12 s (bands at 69 k-points) to 52 s (bands at 1,078 k-points) on 16 vCPUs (AMD EPYC), summing to 2.8 min.", "BoltzTraP2, band interpolation and Boltzmann transport, 4 runs (12 atoms, 8 bands): from 3 s (69 irreducible k-points) to 12 s (1,078 irreducible k-points) on 4 vCPUs (AMD EPYC), summing to 27 s.", "Together these used 46 vCPU-minutes."]}}